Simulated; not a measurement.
{"title": "Diffusion of Sc through TiSi₂, by Ti vacancies", "series": ["Guests in TiSi₂, on the Ti site", "Sc in silicides, on a metal's site"], "method": "Plane-wave PAW DFT in our DFT code, in a neutral periodic cell of the ideal crystal, of fixed size, at 0 K, with no zero-point energy or spin–orbit coupling. The learned potential PET-OMat-S 1.0 proposed starting structures, and gives none of the values. r²SCAN relaxed them with quicker settings: a 2×2×2 k-mesh, a smearing of 0.2 eV, coarser grids, larger cores for a host's late metals, and plane waves that fade out around 390 eV. r²SCAN's energies are single points at those structures, on a 6×6×5 mesh (interpolated from a coarser one) with that cutoff at 390 eV and a search for lower electronic and magnetic states, and are extrapolated from a smearing of 0.1 eV to none. PBEsol, RPBE and optB86b-vdW gave single points on the coarse mesh, with spin only where r²SCAN has moments and with those structures stretched to each one's own lattice, and take r²SCAN's correction for the mesh.", "search": "The potential found 18 forms and tried 95 paths between them. r²SCAN then made 17 relaxations, screened the saddles that could matter by single points, and made 10 climbing-image elastic bands, from bent starts. No saddle's vibrations were calculated. The search allows one vacancy, within 5.8 Å of the guest, and at most one host atom on a wrong site, so it leaves out clusters of vacancies. This is diffusion through the perfect lattice, while in a real film grain boundaries are often much faster.", "definitions": "The migration barrier is the highest saddle of the lowest path found on which the guest can travel without end, over the defect's lowest form. The pair has to travel as a whole, so the vacancy must also get round the guest, or leave it and come back. A binding energy is positive where the two attract. The activation energies are the highest saddle over the lone guest on its site, with and without the cost of making the vacancy, and hold at low temperature while few guests are paired. But where a vacancy costs less than the binding energy, most guests on these sites are paired in equilibrium, so the one with equilibrium vacancies counts from the pair, and equals the migration barrier. Clusters aren't allowed for. A guest that prefers another sort of site has to pay that difference too. A removed host atom goes to a reservoir at either of two limits. Each is where the host meets that pure element (hexagonal close-packed Ti; diamond-cubic Si) or, if that comes first, where the other element's vacancies cost nothing. Each method has its own limits, which are named as in r²SCAN. These are outer bounds, which ignore antisites, the host's other compounds and any that the guest would form. A relaxation volume is by how much the defect would swell the crystal at a fixed shape (which the bulk modulus also assumes), and directions are on the conventional cell's three axes.", "known_errors": "Against measurements, the main method's activation energies with equilibrium vacancies, taken at a pure element's chemical potential or midway between the two and not at these records' narrower limits, were 51% off on average (2.25 eV, and at worst 101% too high, for Mo in MoSi₂) for 10 cases in TiC, ZrC, NbC, NiAl, MoSi₂, TiSi₂, CoSi₂ and TiN, and 9 were too high. That misses our mark for the values. The other functionals erred alike. The cell's size and the search's limits explain a part. The rest, which wasn't tested, is probably that real samples are off stoichiometry, and diffuse by clusters of defects or along boundaries. So diffusion in a real film may be many decades faster. The barrier wasn't checked apart from the other terms. In tests, a final mesh 1.6 times as dense moved 9 barriers by 0.01 eV on average (0.4% of their size, and 0.03 eV at most), and 21 vacancies' formation energies by 0.03 eV on average (1.4% of their size, and 0.13 eV at most). Cells of twice the size moved 14 barriers by 0.09 eV on average (3.0% of their size, and 0.39 eV at most), and 12 vacancies' formation energies by 0.07 eV on average (2.3% of their size, and 0.29 eV at most). VASP in our DFT code's place moved 7 barriers by 0.01 eV on average (0.3% of their size, and 0.02 eV at most), and 4 vacancies' formation energies by 0.01 eV on average (0.3% of their size, and 0.02 eV at most). The search can miss a lower path or form. Of 53 routes that a test searched again, twice as hard and with other potentials, 4 ended with a saddle or a resting form over 0.1 eV lower, and 2 with one that much higher, by up to 23% of the barrier. Binding energies are less sure in proportion. The denser mesh moved 7 of them by 0.03 eV on average (9% of their size, and 0.06 eV at most), and the larger cells moved 10 by 0.04 eV (10%, and 0.14 eV at most).", "doubts": ["Some of these results are doubtful; see the notes after them."], "host": {"name": "TiSi₂", "structure": "the C54 phase", "space_group": "Fddd (70)", "r²SCAN lattice constants, Å": [4.779, 8.227, 8.523], "r²SCAN bulk modulus, GPa": 151, "supercell": "96 sites, at least 11.85 Å from their images", "formation energy, eV per atom": {"r²SCAN": -0.53, "PBEsol": -0.67, "RPBE": -0.52, "optB86b-vdW": -0.55}, "r²SCAN mean Bader charges, e": {"Ti": 1.25, "Si": -0.62}, "r²SCAN chemical potentials, in eV from the pure elements'": {"Ti-rich": {"Ti": 0.0, "Si": -0.79}, "Si-rich": {"Ti": -1.59, "Si": 0.0}}}, "values": {"migration barrier, eV": {"r²SCAN": 3.95, "PBEsol": 3.95, "RPBE": 3.67, "optB86b-vdW": 3.79}, "vacancy's formation energy, eV": {"against pure Ti": {"r²SCAN": 4.16, "PBEsol": 4.15, "RPBE": 3.81, "optB86b-vdW": 3.96}, "Ti-rich": {"r²SCAN": 4.16, "PBEsol": 4.15, "RPBE": 3.81, "optB86b-vdW": 3.96}, "Si-rich": {"r²SCAN": 2.57, "PBEsol": 2.14, "RPBE": 2.26, "optB86b-vdW": 2.3}}, "activation energy with equilibrium vacancies, eV": {"Ti-rich": {"r²SCAN": 7.99, "PBEsol": 8.0, "RPBE": 7.37, "optB86b-vdW": 7.64}, "Si-rich": {"r²SCAN": 6.4, "PBEsol": 5.99, "RPBE": 5.83, "optB86b-vdW": 5.99}}, "binding energy of the lowest pair, eV": {"r²SCAN": 0.12, "PBEsol": 0.1, "RPBE": 0.1, "optB86b-vdW": 0.11}, "activation energy at a fixed concentration of vacancies, eV": {"r²SCAN": 3.83, "PBEsol": 3.85, "RPBE": 3.57, "optB86b-vdW": 3.68}, "r²SCAN binding energy of a pair 4.78 Å apart, partly with the quicker settings, eV": 0.01, "the path's highest hop that moves the guest": {"in which": "the guest moves 4.55 Å", "its top over the lowest pair, eV": {"r²SCAN": 3.27, "PBEsol": 3.78, "RPBE": 3.33, "optB86b-vdW": 3.49}}, "directions": "That barrier is for travel along [1 0 1] or any equivalent. A vacancy that goes further than 5.8 Å from the guest wasn't tried, and might open more directions at that barrier.", "migration barrier in all three dimensions (an upper bound), eV": {"r²SCAN": 4.0, "PBEsol": 4.0, "RPBE": 3.72, "optB86b-vdW": 3.84}, "agreement": "r²SCAN, PBEsol, RPBE and optB86b-vdW put the migration barrier from 3.67 to 3.95 eV, a spread of 7% of r²SCAN's value."}, "rates": {"about": "Each is log₁₀ of a rate in s⁻¹, as ν exp(−E/kT) with that functional's energy. ν is 6 THz, the frequency in a sine-shaped well of the limiting hop's r²SCAN height, length and mass. That leaves out the entropy and the number of equivalent hops, which can add two or more decades, and an error of 0.1 eV is 0.75 decades at 400 °C.", "one pair's passages over the highest saddle": {"100 °C": {"r²SCAN": -40.6, "PBEsol": -40.6, "RPBE": -36.8, "optB86b-vdW": -38.4}, "400 °C": {"r²SCAN": -16.8, "PBEsol": -16.8, "RPBE": -14.7, "optB86b-vdW": -15.6}, "800 °C": {"r²SCAN": -5.8, "PBEsol": -5.8, "RPBE": -4.5, "optB86b-vdW": -5.0}}}, "the lowest form, in r²SCAN": {"form": "The guest is on a site of Ti, 0.05 Å from its centre. Empty site: Ti (4.6 Å from the guest).", "guest's nearest atoms' distances, Å": {"Si": [2.6, 2.6, 2.61, 2.62, 2.78, 2.81, 2.81, 2.83, 2.85, 2.87], "Ti": [3.17, 3.18, 3.2, 3.25]}, "guest's Bader charge, e": 1.39, "guest's Bader volume, Å³": 9.8, "guest's moment, μB": 0.0, "relaxation volume, Å³": 3.6, "atoms around the guest (x y z from it, Å)": "Si 1.20 -0.71 2.19; Si 1.19 0.77 -2.19; Si -1.23 0.76 2.17; Si -1.25 -0.70 -2.19; Si 2.40 1.40 0.00; Si -0.04 -2.81 -0.02; Si -2.47 -1.32 0.00; Si -2.46 1.39 -0.01; Si 2.48 -1.40 0.08; Si -0.04 2.86 -0.01; Ti 1.17 -2.02 -2.14; Ti -1.21 -2.03 2.12; Ti 1.16 2.10 2.12; Ti -1.24 2.10 -2.15"}, "the highest saddle, in r²SCAN": {"on a hop in which": "an atom of Ti moves 3.29 Å", "that atom's nearest atoms' distances, Å": {"Si": [2.38, 2.42, 2.44, 2.49, 2.9]}, "guest's nearest atoms' distances, Å": {"Si": [2.6, 2.61, 2.62, 2.64, 2.65, 2.79, 2.79, 2.82, 2.83, 2.84], "Ti": [3.18, 3.19, 3.2, 3.2]}, "guest's Bader charge, e": 1.38, "guest's Bader volume, Å³": 9.7, "guest's moment, μB": 0.0, "relaxation volume, Å³": 12.2, "atoms around the guest (x y z from it, Å)": "Si -1.22 0.73 2.17; Si -1.22 -0.74 -2.19; Si 1.23 0.73 -2.20; Si 2.46 -0.96 -0.18; Si 1.26 -0.88 2.16; Si -2.44 -1.35 -0.03; Si -2.44 1.35 -0.02; Si -0.05 -2.82 -0.04; Si 0.01 2.83 0.01; Si 2.44 1.45 0.01; Ti 1.20 2.03 2.14; Ti 1.23 -2.04 -2.12; Ti -1.19 2.06 -2.14; Ti -1.23 -2.06 2.12"}, "path": {"about": "Energies here are r²SCAN's with the quicker settings, over form A, which is the lowest with the final ones. These hops can be repeated without end, and each round advances the guest by 4.89 Å along [1 0 1] on average.", "forms": {"A": {"energy, eV": 0.0, "form": "The guest is on a site of Ti, 0.05 Å from its centre. Empty site: Ti (4.6 Å from the guest)."}, "B": {"energy, eV": 0.1, "form": "The guest is on a site of Ti, 0.01 Å from its centre. Empty site: Ti (4.7 Å from the guest)."}, "C": {"energy, eV": 0.09, "form": "The guest is on a site of Ti, 0.02 Å from its centre. Empty site: Ti (3.2 Å from the guest)."}}, "hops": [{"from": "A", "to": "B", "in which": "an atom of Ti moves 3.29 Å", "top, eV": 3.92}, {"from": "B", "to": "C", "in which": "an atom of Ti moves 3.28 Å", "top, eV": 3.82}, {"from": "C", "to": "C", "in which": "the guest moves 3.21 Å", "top, eV": 2.67}, {"from": "C", "to": "B", "in which": "an atom of Ti moves 3.28 Å", "top, eV": 3.82}, {"from": "B", "to": "A", "in which": "an atom of Ti moves 3.29 Å", "top, eV": 3.92}, {"from": "A", "to": "A", "in which": "the guest moves 4.55 Å", "top, eV": 3.13}]}, "notes_on_the_results": {"doubts": ["A host atom's hop limits the path, and atoms can take wrong sites well under its top. Cycles with two host atoms on wrong sites weren't tried, so the barrier is an upper bound."]}, "run_times": ["r²SCAN relaxation of the perfect supercell, in our DFT code (96 atoms): 31 s on 16 vCPUs (AMD EPYC).", "r²SCAN single points at the full cutoff, on the fine mesh with a search for lower electronic states, and on the coarse mesh, in our DFT code, 2 runs (95 to 96 atoms): 373 to 540 s each on 16 vCPUs (AMD EPYC).", "single points in PBEsol, RPBE, optB86b-vdW, in our DFT code, 2 runs (95 to 96 atoms): 50 s each on 8 vCPUs (AMD EPYC).", "relaxations of a reference crystal or molecule in each functional, in our DFT code, 8 runs (2 to 8 atoms): 5 to 85 s each on 8 vCPUs (AMD EPYC).", "a search for forms and paths with the learned potential PET-OMat-S 1.0, which only proposes structures (95 atoms): 1,102 s on 8 vCPUs (AMD EPYC).", "a stretch of the search for the lowest path, which is many r²SCAN relaxations and elastic bands, in our DFT code (95 atoms): 227 s on one H100.", "r²SCAN single points at the full cutoff, on the fine mesh with a search for lower electronic states, and on the coarse mesh, in our DFT code, 8 runs (95 to 96 atoms): 23 to 33 s each on one H100.", "single points in PBEsol, RPBE, optB86b-vdW, in our DFT code, 2 runs (95 to 96 atoms): 11 to 37 s each on one H100.", "a search for single sites' forms with the learned potential PET-OMat-S 1.0, which only proposes structures, 2 runs (95 to 96 atoms): 76 to 209 s each on 4 vCPUs (AMD EPYC).", "r²SCAN relaxations of one site, in our DFT code, 2 runs (95 to 96 atoms): 38 to 107 s each on 8 vCPUs (AMD EPYC)."]}